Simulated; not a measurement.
{"formula": "Ba3InSb2O9", "space_group": "P-3m1", "property": "electric field gradients and quadrupole couplings", "method": {"name": "r²SCAN", "program": "dft", "known_error": "In our tests on 74 crystals, 83 quadrupole couplings of various elements lay typically 10% from the measured ones, and within 25% four times in five, though small ones can be far off."}, "notes": ["The gradients are for atoms at rest. Vzz is the tensor's principal value of largest size. A coupling is the size of eQVzz/h, for the isotope's tabulated quadrupole moment Q (Stone, IAEA, INDC(NDS)-0833, 2021). A site's number counts its element's sites in the structure's order.", "Spin–orbit coupling is left out, which can move the gradients at and beside In and Sb. In our tests it moved some heavy elements' by next to nothing, and Bi's in Bi₂Se₃ by over half."], "caution": "Some of these results are doubtful; see the notes after them.", "values": {"sites": {"Ba1": {"Vzz_1e21_V_per_m2": -0.94, "asymmetry": 0.0, "isotope": "137Ba", "quadrupole_coupling_size_MHz": 5.37, "highest_NQR_line_MHz": 2.68}, "Ba2": {"Vzz_1e21_V_per_m2": 0.46, "asymmetry": 0.0, "isotope": "137Ba", "quadrupole_coupling_size_MHz": 2.65, "highest_NQR_line_MHz": 1.32}, "In": {"Vzz_1e21_V_per_m2": -1.0, "asymmetry": 0.0, "isotope": "115In", "quadrupole_coupling_size_MHz": 18.7, "highest_NQR_line_MHz": 3.11}, "Sb": {"Vzz_1e21_V_per_m2": -1.06, "asymmetry": 0.0, "Vzz_axis": "along c", "isotope": "121Sb", "quadrupole_coupling_size_MHz": 13.9, "highest_NQR_line_MHz": 4.16}, "O1": {"Vzz_1e21_V_per_m2": 13.2, "asymmetry": 0.01, "isotope": "17O", "quadrupole_coupling_size_MHz": 8.19, "highest_NQR_line_MHz": 2.46}, "O2": {"Vzz_1e21_V_per_m2": 10.8, "asymmetry": 0.0, "isotope": "17O", "quadrupole_coupling_size_MHz": 6.67, "highest_NQR_line_MHz": 2.0}}}, "structure": {"cell": {"a": 5.911, "c": 7.238}, "sites": [["Ba", "1a", 0, 0, 0], ["Ba", "2d", "1/3", "2/3", 0.3352], ["In", "1b", 0, 0, 0.5], ["Sb", "2d", "1/3", "2/3", 0.8307], ["O", "3e", 0.5, 0, 0], ["O", "6i", 0.1718, 0.8282, 0.6745]], "relaxed_in": "r²SCAN", "starting_structure": "a calculated one from the Alexandria database"}, "ground_state": {"method": "r²SCAN", "program": "dft", "energy_above_hull_meV_per_atom": 33, "magnetic_order": "none"}, "notes_on_the_results": {"notes": ["By Löwdin's projections, Sb's p orbital along the axis of Vzz holds 0.60 electrons, and the two across it 0.59 each on average. These counts move charge from anions to cations, so they compare only between sites with like neighbours, and to about 0.03 electron. In our tests an imbalance of under 0.2 electron followed the gradient poorly.", "At Ba1, Ba2, In, O1 and O2, a coarser mesh of k-points may change the gradient by up to a quarter, or by 0.04 × 10²¹ V/m² where it is small.", "The remaining notes are on the crystal's structure and ground state.", "By the formula's charges, its Sb has a partly filled s shell, so in the real crystal those ions may split into two valences and open a gap. In our tests BaBiO₃, SrBiO₃ and BiO₂ were metals with one Bi site, but had gaps in lower forms with two."]}, "run_times": {"this_property": ["r²SCAN single point with electric field gradients, 2 runs (15 atoms): 7 s (525 k-points) and 13 s (972 k-points) on 16 vCPUs (AMD EPYC).", "r²SCAN single point (15 atoms, 525 k-points): 9 s on 16 vCPUs (AMD EPYC).", "Together these used 7.7 vCPU-minutes."]}}